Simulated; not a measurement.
{"formula": "SbP2O6F2", "space_group": "P-3", "property": "one free layer's structure and bands, and the energy to peel it off the crystal", "method": {"name": "r²SCAN+rVV10, with HSE06 for the gap that is marked so", "program": "dft", "known_error": "Layers with moments or a Hubbard U are all but untested against measurement, and in our tests of r²SCAN+rVV10 on others its exfoliation energies lay within the wide scatter of measurements for three crystals and 35% under the one measurement for a fourth, the gaps of 11 monolayers were on average a fifth narrower than tunnelling spectra give on a substrate (which itself narrows them), and the ionisation energies of three dichalcogenides were within 0.15 eV of the usual values on a substrate, so that with the narrow gaps their affinities came out 0.4 to 0.6 eV too large, while wide-gap BN's ionisation energy was 1.5 eV too small. Those tests were all without HSE06."}, "notes": ["Here k is in the reciprocal vectors of the layer's cell.", "The layer's other figures leave out spin–orbit coupling.", "The free layer keeps the order of spins that it has within the crystal, though the crystal as a whole is antiferromagnetic, and no other was tried.", "The shortest contact between the crystal's layers is F–F.", "The layer was relaxed with about 14 Å of vacuum between its images, keeping its symmetry, and wasn't tested for distortions or unstable vibrations. Its cell is converged to about 0.3% by its stress, with any steps made between relaxations in fixed cells.", "The space group and the ground state are the bulk crystal's, as are the sizes of the errors in the later notes, though their warnings about the method hold for the layer too.", "The remaining notes are on the crystal's structure and ground state.", "r²SCAN+rVV10 can choose the wrong magnetic order, or give one to a crystal that really has none."], "caution": "Some of these results are doubtful; see the notes after them.", "values": {"exfoliation_energy_meV_per_Å2": 12.8, "exfoliation_energy_meV_per_atom": 26, "layer_band_gap_eV": 0.58, "layer_gap_is_direct": false, "layer_least_direct_gap_within_one_spin_eV": 3.51, "layer_valence_top_at": "a point near k = (0.3, 0.02)", "layer_conduction_bottom_at": "Γ", "layer_band_gap_hse06_eV": 1.35, "layer_band_gap_with_spin_orbit_eV": 0.58, "layer_ionisation_energy_eV": 6.13, "layer_electron_affinity_eV": 5.55, "layer_magnetic_order": "ferromagnetic", "layer_net_moment_μB_per_formula_unit": 1.0, "layer_thickness_between_outermost_nuclei_Å": 6.39, "layer_strain_when_freed_percent": -0.3, "layer_spacing_in_the_crystal_Å": 6.8, "shortest_contact_between_layers_Å": 2.95}, "structure": {"free_layer": {"layer_group_in_its_standard_setting": "p-3", "cell": {"a": 5.031, "b": 5.031, "gamma": 120.0}, "columns": ["element", "x", "y", "height_Å", "moment_within_its_sphere_μB"], "atoms": [["Sb", 0.0, 0.0, 0.0, 0.2], ["P", 0.3333, 0.6667, -1.656, 0.01], ["P", 0.6667, 0.3333, 1.656, 0.01], ["O", 0.0552, 0.6915, -1.245, 0.08], ["O", 0.3085, 0.3637, -1.245, 0.08], ["O", 0.6363, 0.9448, -1.245, 0.08], ["O", 0.3637, 0.0552, 1.245, 0.08], ["O", 0.6915, 0.6363, 1.245, 0.08], ["O", 0.9448, 0.3085, 1.245, 0.08], ["F", 0.3333, 0.6667, -3.195, 0.01], ["F", 0.6667, 0.3333, 3.195, 0.01]], "relaxed_in": "r²SCAN+rVV10"}, "bulk_crystal": {"cell": {"a": 5.049, "c": 6.805}, "sites": [["Sb", "1a", 0, 0, 0], ["P", "2d", "1/3", "2/3", 0.2423], ["O", "6g", 0.0575, 0.3637, 0.1823], ["F", "2d", "1/3", "2/3", 0.4689]], "relaxed_in": "r²SCAN+rVV10", "starting_structure": "a calculated one from the Alexandria database"}}, "ground_state": {"method": "r²SCAN+rVV10", "program": "dft", "energy_above_hull_meV_per_atom": 51, "magnetic_order": "antiferromagnetic"}, "notes_on_the_results": {"notes": ["The edges of the layer's gap belong to opposite spins.", "Where the edges lie is less sure than the gap, since other valleys may come close.", "In HSE06, by the DFT code, at the same positions and without spin–orbit coupling, the layer's gap is 1.35 eV. The crystal's gap in HSE06 is 1.37 eV.", "In the DFT code's r²SCAN+rVV10, the layer's gap is 0.58 eV with spin–orbit coupling and 0.58 eV without. The run with the coupling was started with the spins along the layer's normal.", "The remaining notes are on the crystal's structure and ground state.", "Where a spin is spread over several atoms, as here, the gap in r²SCAN+rVV10 was typically about half of HSE06's in our tests.", "By the formula's charges, its Sb has a partly filled s shell, so in the real crystal those ions may split into two valences, and have no moments. In our tests the lowest forms of BaBiO₃, SrBiO₃ and BiO₂ had two Bi sites and no moments."]}, "run_times": {"this_property": ["r²SCAN+rVV10 single point, 5 runs (22 atoms, 108 k-points, spin-polarised): 9 to 36 s each on 16 vCPUs (AMD EPYC), summing to 1.9 min.", "r²SCAN+rVV10 single point, 2 runs (11 atoms, 36 k-points, spin-polarised, cell with vacuum): 17 to 19 s each on 4 vCPUs (AMD EPYC).", "r²SCAN+rVV10 relaxation in a fixed cell, 3 runs (11 atoms, 36 k-points, spin-polarised, cell with vacuum): from 8 s (4 steps) to 10 s (5 steps) on 16 vCPUs (AMD EPYC), summing to 28 s.", "r²SCAN+rVV10 single point with band energies, 7 runs (11 atoms, 36 k-points, spin-polarised, cell with vacuum): from 8 s (bands at 15 k-points) to 18 s (bands at 54 k-points) on 16 vCPUs (AMD EPYC), summing to 90 s.", "HSE06 single point with band energies, 2 runs (spin-polarised): 26 s (11 atoms, 16 k-points, bands at 5 k-points, cell with vacuum) and 52 s (22 atoms, 32 k-points, bands at 3 k-points) on 16 vCPUs (AMD EPYC).", "r²SCAN+rVV10+SOC single point with band energies (11 atoms, 36 k-points, bands at 18 k-points, cell with vacuum): 15 s on 16 vCPUs (AMD EPYC).", "Together these used 90 vCPU-minutes."]}}